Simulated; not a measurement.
{"formula": "Y3Au2", "space_group": "P4/mbm", "property": "surface energy and work function", "of": {"face": "(1 1 0)", "terminations": ["2 Y, with Y at 1.02 Å beneath it as cut", "Y, with Au at 0.31 Å beneath it as cut"]}, "method": {"name": "r²SCAN on a slab", "program": "dft", "known_error": "In our r²SCAN tests, work functions were 0.2 eV too low on average and up to 0.7 (37 faces of 16 crystals), and five elements' mean surface energies within 21% of measurement; compounds' are untested."}, "notes": ["The surface stress is rough: in our test on one face of a metal, it went from 0.8 to 1.9 N/m with the mesh and the thickness.", "The cut breaks 18.2 Y–Au (3.03 to 3.16 Å) and 18.2 Y–Y (3.60 Å) bonds per nm², for the two new faces together.", "The slab's two sides differ, so its energy and stress are their means, and any pair of numbers is in the order of the terminations.", "The slab is bare and stoichiometric. A learned potential (PET-OMat) chose its cut and starting positions, from which r²SCAN relaxed it, with its middle held. A reconstruction may have been missed, and no other thickness was tried.", "The values leave out spin–orbit coupling."], "structure": {"cell": {"a": 8.124, "c": 3.829}, "sites": [["Y", "2a", 0, 0, 0], ["Y", "4h", 0.1614, 0.6614, 0.5], ["Au", "4g", 0.3657, 0.8657, 0]], "relaxed_in": "r²SCAN", "starting_structure": "a measured one from the Crystallography Open Database", "slab": {"atoms": 30, "thickness_A": 17.2, "surface_cell": {"a": 3.83, "b": 11.49, "gamma": 90.0}}}, "values": {"mean_surface_energy_J_per_m2": 1.22, "work_function_eV": [2.91, 3.36], "mean_tensile_surface_stress_averaged_over_directions_N_per_m": 0.6, "outer_atoms_move_out_from_slab_middle_A": [{"Y": -0.15}, {"Y": -0.37}]}, "ground_state": {"method": "r²SCAN", "program": "dft", "energy_above_hull_meV_per_atom": 48, "magnetic_order": "none"}, "notes_on_the_results": {"notes": ["Another cut of this face gives 1.19 J/m²."]}, "run_times": {"this_property": ["The learned potential PET-OMat, first guess at the structure, which DFT may not use (10 atoms): 12 s on 4 vCPUs (AMD EPYC).", "The learned potential PET-OMat, screening and relaxations of candidate slabs, 3 runs (at most 112 atoms): from 30 s (1 face) to 2.3 min (10 faces) on 16 vCPUs (Intel Xeon), summing to 3.5 min.", "r²SCAN relaxation in a fixed cell, 5 runs (cell with vacuum): from 78 s (20 atoms, 50 k-points, 5 steps) to 2.2 min (30 atoms, 40 k-points, 4 steps) on 16 vCPUs (AMD EPYC), summing to 8.6 min.", "r²SCAN single point, 9 runs: from 21 s (10 atoms, 840 k-points) to 2.0 min (30 atoms, 75 k-points, cell with vacuum) on 16 vCPUs (AMD EPYC), summing to 8.9 min.", "Together these used 5.6 vCPU-hours.", "These runs were for 5 cuts of its faces together."]}}